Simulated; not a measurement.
{"formula": "ZrCl3", "space_group": "C2/m", "property": "band gap", "method": {"name": "HSE06, without phonons or spin–orbit coupling, but for the values that name the coupling", "program": "dft", "known_error": "In our tests on 150 semiconductors to which it gave 1 to 4 eV, HSE06 missed the measured gap by 0.3 eV on average, and was up to about 1 eV too narrow in ionic ones."}, "notes": ["HSE06's band edges were sought on its k-mesh, at points where the ground state's bands lie at or near their edges, and where its own levels pointed to a narrower gap. So a place that symmetry doesn't fix is usually taken from those bands, and is only rough.", "Coordinates of k are in the reciprocal axes of the conventional cell."], "caution": "The crystal's structure or ground state is in some doubt; see the notes after the results.", "values": {"band_gap_eV": 1.27, "gap_type": "indirect", "valence_top_at": "zone-boundary point k = (0, 0, 0.5)", "conduction_bottom_at": "near k = (0.58, 0.12, −0.31)", "least_direct_gap_eV": 1.47, "least_direct_gap_at": "near k = (0.51, 0.39, −0.15)", "band_gap_with_spin_orbit_eV": 1.27}, "structure": {"cell": {"a": 6.303, "b": 10.613, "c": 6.071, "beta": 90.25}, "sites": [["Zr", "4g", 0, 0.1426, 0], ["Cl", "4i", 0.1731, 0, 0.7286], ["Cl", "8j", 0.1783, 0.3266, 0.7655]], "relaxed_in": "r²SCAN+rVV10", "starting_structure": "a calculated one from the Materials Project"}, "ground_state": {"method": "r²SCAN+rVV10", "program": "dft", "energy_above_hull_meV_per_atom": 4, "band_gap_eV": 0.55, "magnetic_order": "none", "kind_of_order_is_decided_in_this_method": false}, "notes_on_the_results": {"notes": ["Spin–orbit coupling doesn't change the gap in r²SCAN on this structure, and so is taken not to change HSE06's.", "The remaining notes are on the crystal's structure and ground state.", "The crystal's relaxation began in space group P-31m with 8 atoms in the primitive cell, and didn't keep that symmetry.", "A rougher run with a net moment of 1 μB held in the primitive cell lay 6.8 meV per atom lower, so a state with moments probably lies lower."]}, "run_times": {"this_property": ["HSE06 single point with band energies (8 atoms, 81 k-points, bands at 7 k-points): 27 s on 16 vCPUs (AMD EPYC).", "r²SCAN single point, 2 runs (8 atoms): 6 s (48 k-points) and 11 s (180 k-points) on 4 vCPUs (AMD EPYC).", "r²SCAN single point with band energies (8 atoms, 5×5×5 k-mesh, bands at 170 k-points): 9 s on 16 vCPUs (AMD EPYC).", "r²SCAN single point with band energies (8 atoms, 5×5×5 k-mesh, bands at 29 k-points): 12 s on 4 vCPUs (AMD EPYC).", "r²SCAN+SOC single point with band energies (8 atoms, 72 k-points, with a search for the band edges over many further k-points): 8 s on 16 vCPUs (AMD EPYC).", "Together these used 14 vCPU-minutes.", "Of these, the runs added for a study of the band edges with spin–orbit coupling (methods run: r²SCAN, r²SCAN+SOC) used 6.5 vCPU-minutes.", "A calculation may also rest on runs that weren't added for it."]}}